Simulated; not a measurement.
{"formula": "YPtSi", "space_group": "P-6m2", "property": "plasma frequency and Fermi velocity", "method": {"name": "r²SCAN", "program": "The DFT code and BoltzTraP2 26.3.1", "known_error": "In our tests on 28 metals, its plasma frequencies missed the measured ones by 13% in the median and were mostly too high, most of all in the magnets Fe and FeSn, at 1.7 and 2.6 times the measured."}, "notes": ["BoltzTraP2 interpolated the bands from 270 irreducible k-points. The sums over the Fermi surface are at 300 K, without spin–orbit coupling. The plasma frequency is Drude's, unscreened. All electrons are taken to have one mean free path λ, which isn't calculated. Correlations that make electrons heavier are left out."], "caution": "The crystal's structure or ground state is in some doubt; see the notes after the results.", "structure": {"cell": {"a": 4.147, "c": 4.016}, "sites": [["Y", "1a", 0, 0, 0], ["Pt", "1d", "1/3", "2/3", 0.5], ["Si", "1f", "2/3", "1/3", 0.5]], "relaxed_in": "r²SCAN", "starting_structure": "a calculated one from the Alexandria database"}, "values": {"plasma_frequency_eV": 5.32, "rms_fermi_velocity_1e5_m_per_s": 5.68, "resistivity_times_mean_free_path_1e-16_ohm_m2": 10.7, "lowest_plasma_frequency_eV": 4.52, "highest_plasma_frequency_eV": 5.68, "resistivity_times_mean_free_path_along_best_axis_1e-16_ohm_m2": 10.4, "resistivity_times_mean_free_path_along_worst_axis_1e-16_ohm_m2": 11.2}, "ground_state": {"method": "r²SCAN", "program": "dft", "energy_above_hull_meV_per_atom": 44, "magnetic_order": "none"}, "notes_on_the_results": {"notes": ["The plasma frequency is 5.68 eV in the ab plane and 4.52 along c, with a root mean square of 5.32. On their own k-mesh, these sums have 0.67 states per eV and atom at the Fermi level.", "The resistivity times λ is 10.4 × 10⁻¹⁶ Ω m² in the ab plane and 11.2 along c, with a harmonic mean of 10.7.", "The remaining notes are on the crystal's structure and ground state.", "The crystal lies 44 meV per atom above another structure of this formula, one built by analogy with a form of YPdSi, in space group Pmmn.", "Another structure of this formula, one from the Materials Project in space group Pnma, lies 36 meV per atom below the crystal."]}, "run_times": {"this_property": ["r²SCAN single point with band energies, 3 runs (3 atoms, 10×10×10 k-mesh): from 13 s (bands at 112 k-points) to 21 s (bands at 320 k-points) on 4 vCPUs (Intel Xeon), summing to 49 s.", "BoltzTraP2, band interpolation and Boltzmann transport, 2 runs (3 atoms, 4 bands): 9 s (112 irreducible k-points) and 11 s (270 irreducible k-points) on 4 vCPUs (Intel Xeon).", "Together these used 4.6 vCPU-minutes."]}}